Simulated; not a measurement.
{"formula": "K3Nb2AsSe11", "space_group": "Cc", "property": "relaxed structure and ground state", "method": {"name": "PBEsol", "program": "dft", "in_general": "The crystal is relaxed with density functional theory in a plane-wave PAW code, using PBEsol, a GGA functional, with spin. DFT starts from a learned potential's guess (PET-MAD or PET-OMat) where that lies near the starting structure, and from the starting structure too where the guess goes far. A few collinear magnetic orders are tried wherever a moment survives, and the relaxation keeps the starting symmetry unless such an order lowers it. All this is at 0 K, for perfectly ordered crystals, without zero-point energy, spin–orbit coupling, a Hubbard U or long-range dispersion forces."}, "structure": {"cell": {"a": 14.83, "b": 12.93, "c": 9.762, "beta": 99.45}, "sites": [["K", "4a", 0, 0.0707, 0], ["K", "4a", 0.1169, 0.4193, 0.7563], ["K", "4a", 0.2454, 0.0733, 0.6593], ["Nb", "4a", 0.2013, 0.2262, 0.2687], ["Nb", "4a", 0.3829, 0.2985, 0.0798], ["As", "4a", 0.4655, 0.1621, 0.8047], ["Se", "4a", 0.0382, 0.1688, 0.6638], ["Se", "4a", 0.0878, 0.3127, 0.0746], ["Se", "4a", 0.1182, 0.3448, 0.4285], ["Se", "4a", 0.1276, 0.0752, 0.3299], ["Se", "4a", 0.2063, 0.2057, 0.004], ["Se", "4a", 0.2964, 0.4701, 0.0245], ["Se", "4a", 0.3069, 0.4054, 0.2537], ["Se", "4a", 0.3335, 0.2475, 0.4808], ["Se", "4a", 0.3707, 0.1575, 0.2832], ["Se", "4a", 0.3962, 0.3283, 0.8179], ["Se", "4a", 0.3875, 0.1012, -0.0043]], "relaxed_in": "PBEsol", "starting_structure": "a measured one from the Crystallography Open Database", "before_relaxation": {"space_group": "Cc", "cell": {"a": 14.944, "b": 12.916, "c": 9.945, "beta": 100.48}, "sites": [["K", "4a", 0, 0.0692, 0], ["K", "4a", 0.1208, 0.4221, 0.7505], ["K", "4a", 0.2489, 0.078, 0.6702], ["Nb", "4a", 0.2021, 0.2239, 0.2709], ["Nb", "4a", 0.3884, 0.2899, 0.0876], ["As", "4a", 0.4673, 0.15, 0.8173], ["Se", "4a", 0.0402, 0.171, 0.6713], ["Se", "4a", 0.091, 0.3084, 0.0701], ["Se", "4a", 0.1225, 0.3463, 0.427], ["Se", "4a", 0.1291, 0.0753, 0.3299], ["Se", "4a", 0.2063, 0.2005, 0.0109], ["Se", "4a", 0.3021, 0.4624, 0.0239], ["Se", "4a", 0.3104, 0.4042, 0.2477], ["Se", "4a", 0.3349, 0.2446, 0.4818], ["Se", "4a", 0.3718, 0.1534, 0.2936], ["Se", "4a", 0.3966, 0.3143, 0.8261], ["Se", "4a", 0.4023, 0.0913, 0.0114]]}}, "values": {"volume_Å3_per_atom": 27.15, "density_g_per_cm3": 4.48, "formation_energy_eV_per_atom": -0.72, "band_gap_eV": 1.09, "least_direct_gap_eV": 1.17, "magnetic_order": "none"}, "measured": ["Measured at an unlisted temperature: a = 14.944 Å, b = 12.916 Å, c = 9.945 Å and β = 100.48° (Do and Kanatzidis, Journal of Alloys and Compounds 381, 41, 2004; COD 1536467). The relaxed volume is 2.2% smaller. In the measured cell, the relaxed fractional coordinates put every atom within 0.24 Å of its measured place."], "notes_on_the_results": {"notes": ["Relaxed K₃Nb₂AsSe₁₁: space group Cc, 34 atoms in the primitive cell, 27.15 Å³ per atom, 4.48 g/cm³", "Neighbours: K1 has 11 Se at 3.31 to 3.91 Å [1 more Se at 4.38 Å]. K2 has 11 Se at 3.34 to 4.03 Å and 1 As at 3.93 Å [1 more Se at 4.25 Å]. K3 has 9 Se at 3.23 to 3.92 Å and 1 As at 3.53 Å [1 more Se at 4.14 Å]. Nb1 and Nb2 have 7 Se at 2.35 to 2.87 Å [distorted NbSe₇ pentagonal bipyramid]. As has 3 Se (2 at 2.39 and 1 at 2.48 Å) and 2 K at 3.53 and 3.93 Å. Se1 and Se4 have 1 Nb at 2.35 to 2.36 Å and 4 K at 3.23 to 3.65 Å. Se2 has 1 Se at 2.42 Å, 1 Nb at 2.57 Å (Se–Se–Nb 63°) and 3 K (1 at 3.42, 1 at 3.49 and 1 at 3.88 Å). Se3 has 1 As at 2.39 Å, 1 Nb at 2.63 Å (As–Se–Nb 100°) and 2 K at 3.34 and 3.48 Å. Se5 has 1 Se at 2.42 Å, 2 Nb at 2.61 and 2.87 Å and 4 K at 3.52 to 3.92 Å. Se6 has 1 Se at 2.37 Å, 1 Nb at 2.58 Å (Se–Se–Nb 63°) and 3 K (1 at 3.33, 1 at 3.48 and 1 at 4.03 Å). Se7 has 1 Se at 2.37 Å, 2 Nb at 2.59 and 2.81 Å and 2 K at 3.44 and 3.62 Å. Se8 has 1 Se at 2.39 Å, 1 Nb at 2.62 Å (Se–Se–Nb 64°) and 2 K at 3.25 and 3.39 Å. Se9 has 2 Se at 2.39 and 2.95 Å, 2 Nb at 2.65 and 2.72 Å and 2 K at 3.62 and 3.83 Å. Se10 has 1 As at 2.39 Å, 1 Nb at 2.62 Å (As–Se–Nb 91°) and 2 K at 3.80 and 3.91 Å. Se11 has 1 As at 2.48 Å, 1 Nb at 2.68 Å, 2 Se at 2.95 and 3.02 Å and 3 K (1 at 3.62, 1 at 3.63 and 1 at 3.91 Å). The shortest Nb–Nb distance is 3.63 Å.", "Formation energy: −0.720 eV per atom, from bcc K (space group Im-3m), bcc Nb (space group Im-3m), grey As (space group R-3m) and trigonal Se (space group P3_121).", "Magnetism: no moments survive from a start with parallel spins.", "Band gap (PBEsol): 1.09 eV, indirect, from a point near k = (0, 0.6, 0) to a point near k = (0.87, 0.07, −0.53). The least direct gap is 1.17 eV, at a point near k = (0.68, 0.06, 0.4). Here k is in the reciprocal axes of the conventional cell."]}, "run_times": {"this_calculation": ["The learned potential PET-MAD, first guess at the structure, which DFT may not use (34 atoms): 11 s on 4 vCPUs (AMD EPYC).", "PBEsol single point, 2 runs (34 atoms): 19 s (12 k-points, spin-polarised) and 36 s (48 k-points) on 16 vCPUs.", "PBEsol relaxation (34 atoms, 12 k-points, 12 steps): 41 s on 16 vCPUs (AMD EPYC).", "PBEsol single point with band energies, 3 runs (34 atoms, 12 k-points): from 48 s to 86 s (both of those: bands at 45 k-points) on 16 vCPUs, summing to 3.2 min.", "Together these used 77 vCPU-minutes."]}}